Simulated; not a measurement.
{"material": "amorphous La₇₁Hf₂₀Al₉ oxide", "family": "amorphous high-κ oxides", "design": {"base": "La", "second": "Al", "second_percent": 9, "third": "Hf", "third_percent": 20, "fourth": null, "fourth_percent": 0, "nitrogen": 0}, "nominal_atomic_percent": {"Al": 3.46, "Hf": 7.69, "La": 27.31, "O": 61.54}, "method": "One cell of this glass, which learned potentials quenched from the melt and DFT then relaxed. One cell's values scatter about the glass's. Springs kept the hot anions from pairing. So fast a quench leaves more disorder than a real glass has, and the composition may really crystallise or unmix. VASP then calculated the cells in r²SCAN+rVV10 at one k-point, without spin. A cell counts as relaxed if no force is over 0.15 eV/Å. A learned potential proposes how the ions follow a strain or a field, and directions in which it slides are pinned. That can leave one cell's modulus a fifth too high. The moduli are Voigt's averages, an upper bound. Neighbours are counted within 1.32 times the cation's usual distance to its three nearest anions, and their means are over the cations. The mean bond length averages each kind of bond's median. The formation energy is from the elements' crystals and molecules, whose runs had their own cutoff and k-meshes, with no correction. The electrons' responses are plain r²SCAN's. The spectrum is of independent electrons on a finer mesh, with the empty bands raised by HSE06's shift. Tauc's line is fitted where α is 30,000 to 200,000 per cm, and no gap is given where it ends well below the cells' lowest transitions. The index is at 633 nm, from ε∞ in a finite field, with that spectrum's dispersion.", "check_against_measurements": {"summary": "Against measurements on dense films and bulk glasses of oxides and oxynitrides, this method's mean error, and its root-mean-square error in a change, were: density 1% low and 5% (45 cases); Young's modulus 18% low and 21% (29 cases); index 1% high and 3% (34 cases); dielectric constant κ 3% low and 37% (76 cases); Tauc gap 13% low and 23% (31 cases, and 1 with no value). Over amorphous materials of all sorts, they were 1% high and 2% for 50 bond lengths, and 1% high and 13% for 53 coordination numbers. No formation energy or thermal conductivity was compared.", "properties": {"density": {"bar": "met", "least_change_taken_as_resolved": "12%"}, "Young's modulus": {"bar": "missed, with an error in a change of 21% (23% among films), against a bar of 11% and 64% for predicting no change", "least_change_taken_as_resolved": "26%"}, "refractive index": {"bar": "missed, with an error in a change of 4.1% among films, against a bar of 3.5% and 19% for predicting no change", "least_change_taken_as_resolved": "7%"}, "dielectric constant κ": {"bar": "missed, with an error in a change of 37% (45% among films), against a bar of 15% and 90% for predicting no change", "least_change_taken_as_resolved": "57%"}, "Tauc gap": {"bar": "missed, with an error in a change of 23%, against a bar of 9% and 39% for predicting no change", "least_change_taken_as_resolved": "26%"}, "mean bond length": {"bar": "missed, with an error in a change of 2.7% among films, against a bar of 2% and 22% for predicting no change", "least_change_taken_as_resolved": "4%"}, "mean coordination number": {"bar": "missed, with an error in a change of 13% (15% among films), against a bar of 10% and 69% for predicting no change", "least_change_taken_as_resolved": "17%"}}}, "known_limit": "In the comparison with measurements, five of nine films with much La or Zr had a calculated κ of 1.6 to 1.8 times the measured one, though two of LaLuO₃ had a third too little. So a rise in κ that comes from adding either may not be real.", "atoms_in_the_cell": {"Al": 3, "Hf": 8, "La": 27, "O": 61}, "density_g_per_cm3": 6.646, "youngs_modulus_gpa": 90.122, "mean_coordination": 6.289, "mean_bond_length_angstrom": 2.361, "formation_energy_ev_per_atom": -3.685, "static_dielectric_constant": 22.667, "refractive_index": 2.042, "tauc_gap_ev": 5.175, "bulk_modulus_gpa": 82.224, "shear_modulus_gpa": 34.207, "electronic_dielectric_constant": 4.048, "hse06_gap_between_levels_at_gamma_ev": 4.95, "failures": [], "structure_from_the_learned_potential": {"cubic_cell_side_angstrom": 11.666, "positions_angstrom": {"Al": [[6.349, 2.417, 0.607], [9.293, 8.432, 9.253], [1.3, 5.265, 5.744]], "Hf": [[5.109, 0.858, 7.909], [9.68, 5.666, 7.246], [9.259, 7.044, 0.248], [2.378, 1.327, 5.461], [0.944, 1.759, 11.226], [9.851, 5.526, 3.777], [3.687, 6.67, 3.719], [10.146, 0.087, 8.956]], "La": [[3.782, 9.634, 5.603], [6.714, 5.451, 9.628], [6.136, 9.099, 9.403], [0.736, 7.204, 2.273], [3.604, 7.765, 11.655], [3.563, 7.111, 8.159], [3.505, 3.76, 10.257], [9.368, 9.6, 3.035], [10.918, 0.419, 5.148], [5.661, 9.381, 2.444], [2.005, 10.78, 2.691], [6.018, 0.983, 3.986], [4.018, 11.362, 11.193], [4.421, 4.11, 6.175], [8.034, 10.167, 6.475], [11.617, 8.467, 6.465], [9.083, 1.903, 2.477], [0.421, 6.195, 10.065], [7.68, 11.209, 0.004], [1.084, 3.556, 2.49], [11.479, 9.838, 11.621], [6.885, 6.907, 5.37], [0.136, 3.057, 7.935], [6.302, 5.11, 2.049], [8.221, 2.435, 6.864], [1.884, 11.019, 8.412], [9.669, 3.604, 10.983]], "O": [[1.915, 3.575, 6.044], [5.936, 9.63, 0.015], [8.571, 10.027, 8.946], [9.627, 2.137, 8.942], [10.064, 3.844, 6.429], [9.919, 6.975, 2.388], [5.919, 11.499, 9.378], [4.541, 4.944, 8.326], [5.95, 2.609, 7.569], [8.055, 2.106, 0.199], [9.917, 11.455, 10.908], [5.012, 8.076, 4.415], [6.528, 2.784, 2.35], [9.76, 7.744, 7.737], [5.192, 5.345, 4.323], [7.585, 8.954, 4.493], [11.191, 2.401, 0.731], [3.565, 9.424, 9.737], [2.116, 8.867, 7.203], [2.371, 8.271, 3.693], [0.336, 0.932, 9.418], [9.367, 0.336, 7.029], [2.494, 5.565, 2.45], [7.871, 5.414, 3.686], [10.216, 9.918, 5.322], [0.327, 5.531, 4.272], [9.03, 9.02, 0.769], [7.695, 5.381, 7.334], [7.48, 11.148, 2.368], [0.382, 5.877, 7.17], [4.227, 2.082, 5.102], [9.611, 6.638, 5.427], [0.954, 3.571, 10.036], [3.543, 9.79, 1.29], [5.54, 8.251, 7.225], [0.088, 9.446, 2.188], [8.032, 7.469, 10.056], [2.89, 6.104, 5.669], [4.872, 7.028, 1.95], [7.977, 5.483, 0.242], [10.377, 0.114, 2.995], [10.513, 7.999, 10.439], [10.09, 5.018, 9.135], [10.377, 3.736, 3.019], [10.793, 5.672, 0.211], [5.611, 0.867, 0.535], [1.493, 1.654, 3.695], [3.529, 1.405, 9.3], [8.292, 1.597, 4.686], [2.685, 6.015, 10.104], [11.363, 10.199, 8.312], [5.645, 3.819, 11.424], [2.423, 2.672, 0.516], [1.252, 7.829, 0.095], [4.423, 10.935, 3.732], [6.274, 11.661, 6.383], [0.863, 1.17, 6.801], [1.714, 11.032, 5.012], [3.513, 0.081, 6.861], [1.531, 11.563, 0.158], [5.234, 7.033, 10.02]]}}, "structure_relaxed_by_dft": {"cubic_cell_side_angstrom": 11.593, "positions_angstrom": {"Al": [[6.281, 2.384, 0.629], [9.222, 8.39, 9.185], [1.314, 5.228, 5.715]], "Hf": [[5.105, 0.896, 7.926], [9.58, 5.645, 7.177], [9.182, 6.981, 0.235], [2.418, 1.302, 5.447], [0.918, 1.753, 11.135], [9.8, 5.46, 3.766], [3.646, 6.627, 3.696], [10.08, 0.091, 8.923]], "La": [[3.744, 9.561, 5.571], [6.662, 5.375, 9.52], [6.089, 9.032, 9.338], [0.708, 7.12, 2.211], [3.592, 7.711, 11.587], [3.515, 7.069, 8.111], [3.474, 3.738, 10.207], [9.327, 9.536, 2.983], [10.85, 0.474, 5.09], [5.629, 9.343, 2.421], [1.915, 10.715, 2.696], [6.027, 0.981, 3.929], [3.984, 11.305, 11.163], [4.437, 4.099, 6.145], [8.015, 10.116, 6.432], [11.535, 8.384, 6.355], [9.082, 1.833, 2.39], [0.401, 6.149, 9.971], [7.621, 11.136, 11.55], [1.112, 3.507, 2.465], [11.43, 9.767, 11.493], [6.835, 6.894, 5.321], [0.113, 3.042, 7.85], [6.259, 5.08, 2.039], [8.138, 2.381, 6.821], [1.876, 10.915, 8.387], [9.598, 3.577, 10.908]], "O": [[1.934, 3.542, 5.99], [5.84, 9.55, 0.014], [8.497, 9.997, 8.954], [9.522, 2.149, 8.878], [9.975, 3.837, 6.331], [9.836, 6.912, 2.361], [5.903, 11.46, 9.395], [4.488, 4.921, 8.274], [5.953, 2.663, 7.696], [7.955, 2.073, 0.146], [9.876, 11.448, 10.895], [4.964, 8.033, 4.365], [6.52, 2.78, 2.355], [9.645, 7.733, 7.646], [5.161, 5.315, 4.285], [7.508, 8.965, 4.444], [11.112, 2.37, 0.742], [3.532, 9.381, 9.648], [2.06, 8.787, 7.164], [2.292, 8.188, 3.709], [0.322, 0.958, 9.316], [9.366, 0.335, 6.997], [2.512, 5.523, 2.382], [7.827, 5.368, 3.685], [10.165, 9.875, 5.269], [0.346, 5.532, 4.254], [8.865, 8.937, 0.744], [7.591, 5.361, 7.215], [7.512, 11.128, 2.335], [0.379, 5.804, 7.152], [4.286, 2.06, 5.149], [9.594, 6.647, 5.374], [0.883, 3.562, 9.985], [3.471, 9.721, 1.314], [5.509, 8.229, 7.153], [0.069, 9.329, 2.14], [7.955, 7.408, 9.952], [2.891, 6.076, 5.653], [4.859, 7.0, 1.933], [7.927, 5.402, 0.222], [10.448, 0.093, 2.914], [10.423, 7.934, 10.368], [9.912, 5.03, 9.075], [10.352, 3.675, 3.025], [10.744, 5.621, 0.226], [5.534, 0.836, 0.686], [1.569, 1.617, 3.656], [3.497, 1.419, 9.262], [8.348, 1.511, 4.625], [2.658, 5.958, 10.047], [11.274, 10.072, 8.4], [5.562, 3.776, 11.383], [2.403, 2.63, 0.526], [1.238, 7.785, 0.043], [4.403, 10.9, 3.728], [6.365, 0.141, 6.427], [0.878, 1.167, 6.745], [1.706, 10.941, 5.017], [3.542, 0.065, 6.853], [1.522, 11.471, 0.061], [5.192, 6.976, 9.952]]}}, "run_times": ["melt and quench on the learned potential PET-MAD-S 1.6 (with VASP's single points, to correct its pressure), 6 runs (99 to 104 atoms): 6,802 to 14,151 s each on 4 vCPUs (AMD EPYC).", "r²SCAN+rVV10 relaxation in VASP, 6 runs (99 to 104 atoms): 569 to 3,558 s each on 16 vCPUs (AMD EPYC, Intel Xeon).", "r²SCAN response to a field in VASP, 4 runs (99 to 104 atoms): 2,165 to 5,067 s each on 16 vCPUs (AMD EPYC, Intel Xeon).", "r²SCAN+rVV10 force constants in VASP, 4 runs (99 to 104 atoms): 2,942 to 4,269 s each on 16 vCPUs (AMD EPYC).", "r²SCAN+rVV10 elastic constants in VASP, 5 runs (99 to 104 atoms): 2,503 to 5,870 s each on 16 vCPUs (AMD EPYC, Intel Xeon).", "HSE06 levels in VASP, 4 runs (99 to 104 atoms): 331 to 640 s each on 16 vCPUs (AMD EPYC, Intel Xeon).", "r²SCAN optical spectrum in VASP, 4 runs (99 to 104 atoms): 1,076 to 2,355 s each on 16 vCPUs (AMD EPYC, Intel Xeon).", "r²SCAN response to a field in VASP (again, by damped steps, as the Born charges had missed their sum rule) (99 atoms): 4,880 s on 16 vCPUs (AMD EPYC).", "r²SCAN+rVV10 elastic constants in VASP, with no result: 5,540 s on 16 vCPUs (AMD EPYC)."]}